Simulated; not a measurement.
{"formula": "AuPa(PO4)2", "space_group": "C2/m", "property": "relaxed structure and formation energy", "method": {"name": "r²SCAN", "program": "dft", "known_error": "On compounds of Pa to Cm in our tests, with or without rVV10, it missed over 50 measured formation enthalpies by 0.07 to 0.08 eV per atom and 147 volumes by 2.2% on average. Its competing phases and elements may have used any of our builds. Put on one zero, their energies agreed within 0.13 meV per atom in nine of ten, but about one magnetic run in fifty ended in another state."}, "notes": ["The values with spin–orbit coupling rest on a further run, with no atom moved. All the others leave it out. With Pa to Cm we haven't tested the coupling's effect on the formation energy against measurement, and it can differ much between functionals and between programs.", "The hull is built from a list of measured and predicted phases of these elements, in the same method. Most of those were relaxed by a learned potential and then loosely by DFT, which in a few left the potential's cell as it was.", "In our tests the cohesive energies of 22 transition metals missed by 0.4 eV per atom on average, and a compound carries its elements' errors in proportion.", "In our tests the cohesive energies of Th to Cm missed by up to 1 eV per atom.", "A label such as O1 counts that element's sites, in the structure's order.", "Our list of phases has no other structure of this formula, so none was compared.", "Few compounds of Pa have been made, so a missing competing phase is likelier than usual.", "Protactinium has no stable isotope, so this crystal is radioactive.", "Where empty 5f levels set the gap, that in r²SCAN can be far narrower than a hybrid functional's, and we haven't tested it against measurement.", "With spin–orbit coupling a gap in r²SCAN is usually too narrow, so it needn't be nearer the real one than the gap without."], "values": {"formation_energy_eV_per_atom": -2.484, "energy_above_hull_meV_per_atom": 17, "cohesive_energy_eV_per_atom": 5.76, "band_gap_eV": 1.65, "gap_is_direct": false, "least_direct_gap_eV": 1.66, "density_g_per_cm3": 4.74, "volume_Å3_per_atom": 18.03, "magnetic_order": "none", "formation_energy_with_spin_orbit_eV_per_atom": -2.489, "band_gap_with_spin_orbit_eV": 1.27, "least_direct_gap_with_spin_orbit_eV": 1.3, "dimensions_of_bonding": 3, "is_polar": false, "nearest_neighbours_Å": {"P–O": 1.5, "Au–O": 2.01, "Pa–O": 2.16}, "neighbours": {"Au": "2 O at 2.01 Å (180° apart)", "Pa": "6 O (2 at 2.16 and 4 at 2.17 Å) [PaO₆ octahedron, angles 87 to 93°]", "P": "4 O (1 at 1.50 and 3 at 1.55 Å)", "O1": "1 P at 1.55 Å and 1 Pa at 2.16 Å", "O2": "1 P at 1.50 Å and 1 Au at 2.01 Å (P–O–Au 126°)", "O3": "1 P at 1.55 Å and 1 Pa at 2.17 Å"}, "lowest_mixture_of_other_formulas": [{"formula": "PaO(PO4)", "space_group": "C2/c", "share_of_atoms": 0.467, "formation_energy_eV_per_atom": -3.158, "structure_is_from": "Alexandria"}, {"formula": "PaP4O12", "space_group": "P-1", "share_of_atoms": 0.283, "formation_energy_eV_per_atom": -2.614, "structure_is_by_analogy": true}, {"formula": "AuPO4", "space_group": "C2/c", "share_of_atoms": 0.2, "formation_energy_eV_per_atom": -1.435, "structure_is_from": "the Materials Project"}, {"formula": "Au", "share_of_atoms": 0.05}], "energy_above_that_mixture_meV_per_atom": 17}, "structure": {"cell": {"a": 9.501, "b": 5.637, "c": 8.388, "beta": 105.58}, "sites": [["Au", "2a", 0, 0, 0], ["Pa", "2c", 0, 0, 0.5], ["P", "4i", 0.2925, 0, 0.2849], ["O", "4i", 0.1843, 0, 0.3948], ["O", "4i", 0.2168, 0, 0.1031], ["O", "8j", 0.1082, 0.2793, 0.666]], "relaxed_in": "r²SCAN", "before_relaxation": {"source": "a calculated one from the Alexandria database", "space_group": "C2/m", "cell": {"a": 9.665, "b": 5.648, "c": 9.001, "beta": 107.3}, "sites": [["Au", "2a", 0, 0, 0], ["Pa", "2c", 0, 0, 0.5], ["P", "4i", 0.2825, 0, 0.2936], ["O", "4i", 0.1685, 0, 0.386], ["O", "4i", 0.2146, 0, 0.1188], ["O", "8j", 0.119, 0.2781, 0.6527]]}}, "notes_on_the_results": {"notes": ["DFT reaches this structure both by itself and after a learned potential has taken the relaxation's first steps. No distortion of lower symmetry was looked for, except any that an order of spins or orbitals brings, so the crystal may be unstable against one.", "Through its 6 O, Pa shares corners with 6 P. Through its 4 O, P shares corners with 3 Pa. That count leaves out Au.", "The formation energy is relative to fcc Au, tetragonal Pa, black P (measured enthalpies usually start from red P or else from white P, which lies higher) and O₂ molecules.", "No moments survive from a start with parallel spins.", "The band gap is indirect, from the zone-boundary point k = (1, 0, 0) to Γ. The least direct gap lies at the zone-boundary point k = (1, 0, 0). Here k is in the reciprocal axes of the conventional cell."]}, "run_times": {"relaxation_and_ground_state": ["The learned potential PET-MAD, first guess at the structure, which DFT may not use (12 atoms): 18 s on 4 vCPUs (Intel Xeon).", "r²SCAN single point, 4 runs (12 atoms): from 8 s (30 k-points) to 39 s (192 k-points) on 4 vCPUs, summing to 73 s.", "r²SCAN relaxation, 4 runs (12 atoms): from 9 s (48 k-points, 4 steps) to 43 s (48 k-points, 8 steps) on 4 vCPUs, summing to 73 s.", "r²SCAN single point with band energies, 2 runs (12 atoms, 48 k-points): 11 s (bands at 27 k-points) and 13 s (bands at 73 k-points) on 4 vCPUs.", "r²SCAN+SOC single point with band energies, 2 runs (12 atoms, 30 k-points): 13 s (with a search for the band edges over many further k-points) and 21 s (bands at 11 k-points) on 16 vCPUs.", "Together these used 22 vCPU-minutes."]}}